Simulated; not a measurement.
{"formula": "NpH4I5", "space_group": "P1", "property": "effective masses", "method": {"name": "r²SCAN+rVV10 without spin–orbit coupling or phonons, as the bare bands' conductivity masses, averaged over each edge's carriers at 300 K", "program": "The DFT code and BoltzTraP2 26.3.1"}, "notes": ["A carrier's mass is the harmonic mean over directions.", "The distance to the next band is the least at one k-point, among the states within 0.1 eV of the edge.", "A density-of-states mass is that of one band with both spins which would hold as many carriers.", "The moments are held in their order, which a real crystal may have lost at 300 K. Another order, even of nearly the same energy, can halve or double a heavy mass.", "Values are capped at 50 mₑ. A heavier mass is only rough, and the interpolation's noise can make it far too light.", "In reality an actinide's 5f bands are much changed by spin–orbit coupling and by correlation, which are left out, so the figures for any edge that is made of them are only a rough guide.", "Coordinates of k are in the reciprocal axes of the conventional cell.", "The remaining notes are on the crystal's structure and ground state.", "A partly filled 5f shell has several states in r²SCAN, and a calculation can end in one that is up to 0.1 eV per atom above the lowest, with another gap and another ranking of the magnetic orders. An order of the 5f electrons can distort a crystal far more here than it really does: in our tests it strained a cubic one by 3.5%.", "The ground state's moments on neptunium are the spins alone, without the orbital moments that spin–orbit coupling brings. The real moments on neptunium, and their order, may be quite different, or they may vanish.", "r²SCAN puts the filled 5f levels of neptunium too high and the empty ones too low, so the real gap may be much wider than r²SCAN's, as it was by 1.5 to 2 eV in our tests of three dioxides.", "With spin–orbit coupling a gap in r²SCAN+rVV10 is usually too narrow, so it needn't be nearer the real one than the gap without.", "r²SCAN+rVV10 can choose the wrong magnetic order, or give one to a crystal that really has none."], "caution": "Some of these results are doubtful; see the notes after them.", "values": {"electron_mass_mₑ": 4.1, "electron_masses_by_direction_mₑ": {"at 9° from the normal to the bc plane": 2.0, "at 13° from [011]": 5.8, "at 13° from b": 22}, "electron_mass_within_layers_mₑ": 3.0, "electron_density_of_states_mass_mₑ": 2.8, "effective_density_of_conduction_states_at_300_K_per_cm3": 1.2e+20, "conduction_bottom_at": "zone-boundary point k = (0.5, 0, −0.5)", "distance_to_the_next_conduction_band_of_its_spin_eV": 0.51, "distance_to_the_conduction_bottom_of_the_other_spin_eV": 0.03, "hole_mass_mₑ": 18, "hole_masses_by_direction_mₑ": {"at 11° from b": 8.8, "at 20° from [101]": 25, "at 14° from [1−1−1]": "over 50"}, "hole_mass_within_layers_mₑ": 29, "hole_density_of_states_mass_mₑ": 7.8, "effective_density_of_valence_states_at_300_K_per_cm3": 5.4e+20, "valence_top_at": "zone-boundary point k = (0.5, 0, −0.5)", "distance_to_the_next_valence_band_of_its_spin_eV": 0.04, "distance_to_the_valence_top_of_the_other_spin_eV": 0.09}, "structure": {"cell": {"a": 7.096, "b": 8.552, "c": 11.301, "alpha": 111.97, "beta": 100.32, "gamma": 94.35}, "sites": [["Np", "1a", 0, 0, 0], ["Np", "1a", 0.4492, 0.5752, 0.4856], ["H", "1a", 0.1392, 0.0676, 0.7304], ["H", "1a", 0.2407, 0.0508, 0.7452], ["H", "1a", 0.3359, 0.1631, 0.0093], ["H", "1a", 0.3603, 0.074, 0.9801], ["H", "1a", 0.4205, 0.4009, 0.9546], ["H", "1a", 0.528, 0.4162, 0.9783], ["H", "1a", 0.918, 0.1451, 0.5339], ["H", "1a", 0.9951, 0.1093, 0.4996], ["I", "1a", 0.0355, 0.6016, 0.5862], ["I", "1a", 0.2219, 0.7008, 0.8649], ["I", "1a", 0.2285, 0.6427, 0.2138], ["I", "1a", 0.2341, 0.2147, 0.2843], ["I", "1a", 0.4386, 0.9217, 0.444], ["I", "1a", 0.5665, 0.3873, 0.6562], ["I", "1a", 0.6677, 0.9066, 0.7547], ["I", "1a", 0.7236, 0.8719, 0.122], ["I", "1a", 0.7694, 0.4897, 0.3248], ["I", "1a", 0.9663, 0.3496, 0.9813]], "relaxed_in": "r²SCAN+rVV10", "starting_structure": "a calculated one from the Alexandria database"}, "ground_state": {"method": "r²SCAN+rVV10", "program": "dft", "energy_above_hull_meV_per_atom": 84, "magnetic_order": "ferrimagnetic", "kind_of_order_is_decided_in_this_method": false}, "notes_on_the_results": {"notes": ["Holes, whose edge lies at the zone-boundary point k = (0.5, 0, −0.5): 8.83 mₑ at 11° from b, 25.1 at 20° from [101] and 61 at 14° from [1−1−1], with a harmonic mean of 17.7. Within the layers the mass runs from 19.7 mₑ at 9° from [111] to 56 at 18° from [1−1−1], with a harmonic mean of 29.1, or 28.3 with the heavier counted as 50. Their density-of-states mass, that of one band with both spins which would hold as many carriers as all their valleys do, is 7.76 mₑ. At the edge's own wavevector, the next band of its spin lies 0.15 eV lower. Among the states within 0.1 eV of the edge, that vertical distance falls to about 0.04 eV. The other spin's edge lies about 0.09 eV lower.", "HSE06 puts the valence top at zone-boundary point k = (0, 0, 0.5), so the holes' masses may differ from these.", "The gap of these bands, 0.80 eV, is well under HSE06's, 1.67, so their edges may be other states than the real ones, or have other shapes.", "The remaining notes are on the crystal's structure and ground state.", "The crystal's relaxation began in space group I4 with 10 atoms in the primitive cell, and didn't keep that symmetry.", "The magnetic order is undecided, since a last start reached a state below the one that is given, and no other orders were tried there.", "Against the structure on which the magnetic orders were first compared, the lowest one's relaxation strains the crystal by up to 25.2% and shifts atoms by up to 3.51 Å.", "Relaxed from the crystal's structure, a start with parallel spins ends as low or lower, so the magnetic order is in doubt.", "Relaxed from the opposed order's symmetrised structure, with the net moment held at 4 μB in the primitive cell, the crystal reaches a state with parallel spins that lies 78 meV per Np below the state that is given, with a gap of about 1.8 eV. So it would distort, and the values are the undistorted crystal's."], "on_the_method": {"known_error": "We have no test on magnets or on bands as narrow as its electrons' and holes', whose masses depend strongly on the functional, and whose real carriers often hop as small polarons."}}, "run_times": {"this_property": ["r²SCAN+rVV10 single point with band energies, 6 runs (20 atoms, 72 k-points, spin-polarised): from 20 min (bands at 52 k-points) to 47 min (bands at 320 k-points) on 16 vCPUs (Intel Xeon), summing to 3.0 h.", "BoltzTraP2, band interpolation and Boltzmann transport (20 atoms, 10 bands, 423 irreducible k-points): 5 s on 4 vCPUs (AMD EPYC).", "Together these used 47 vCPU-hours."]}}